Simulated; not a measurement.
{"formula": "Ni3Pd4", "space_group": "C2/m", "property": "a calculation that gave no result", "of": {"calculation": "small strains"}, "method": {"name": "small strains, for the crystal as relaxed in r²SCAN", "program": "The DFT code for the ground state"}, "notes": ["The remaining notes are on the crystal's structure and ground state.", "r²SCAN can give a metal moments that are too large, or that the real one lacks, and can choose the wrong order."], "structure": {"cell": {"a": 8.464, "b": 3.728, "c": 5.945, "beta": 96.79}, "sites": [["Ni", "2a", 0, 0, 0], ["Ni", "4i", 0.1398, 0, 0.429], ["Pd", "4i", 0.2907, 0, 0.8502], ["Pd", "4i", 0.4245, 0, 0.2937]], "relaxed_in": "r²SCAN", "starting_structure": "a calculated one from the Alexandria database"}, "ground_state": {"method": "r²SCAN", "program": "dft", "energy_above_hull_meV_per_atom": 50, "magnetic_order": "ferromagnetic"}, "notes_on_the_results": {"notes": ["A strained cell's electrons did not reach self-consistency."]}, "run_times": {"this_calculation": ["r²SCAN relaxation in a fixed cell for the elastic constants (7 atoms, 2,560 k-points, spin-polarised, 5 steps): 4.0 min on one H100 GPU.", "r²SCAN relaxation in a fixed cell for the elastic constants (7 atoms, 2,560 k-points, spin-polarised, 5 steps): 7.9 min on 16 vCPUs (AMD EPYC).", "r²SCAN relaxation in a fixed cell for the elastic constants, with its SCF unconverged, 4 runs (7 atoms, 2,560 k-points, spin-polarised): 2.0 to 4.4 min each on one H100 GPU, summing to 11 min.", "r²SCAN relaxation in a fixed cell for the elastic constants, with its SCF unconverged, 3 runs (7 atoms, 2,560 k-points, spin-polarised): 8.6 to 10 min each on 16 vCPUs, summing to 28 min.", "Together these used 9.5 vCPU-hours and 15 min of an H100."]}}